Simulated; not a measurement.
{"formula": "NiV3(PO4)6", "space_group": "P1", "property": "orbital make-up of the electronic states", "method": {"name": "r²SCAN+U (U = 2.4 eV on Ni and 1 eV on V), with Löwdin's projections of the states", "program": "our DFT code", "known_error": "In our tests on eleven compounds of Cr to Ni, VASP's U, which acts on other orbitals than our DFT code's, gave the d states 1 to 9 points more of the valence edge, in one made the lowest empty state another band's, and moved the d states' centre up by up to 0.4 eV and the anion's p down by up to 0.6 in the five where those were compared, while another choice of orbitals often changes a share by 10 to 60% of itself."}, "notes": ["Our DFT code projects the states on free atoms' orbitals, made orthogonal by Löwdin's method, and our own script averages over energy, so counts and shares are approximate.", "A shell's centre is the mean energy of the middle 80% of its filled states, over all its element's atoms, and its marks are the means around their 10% and 90% points. Its count includes its share of the bonds, so a formally empty shell has one too.", "What a shell has below the lowest energy that is counted, as in the 2s bands of N, O and F, is left out, so its count can be short.", "Energies are from the valence-band top, and states are counted down to −12 eV. A shell may have gaps between its marks, so its centre is a mean and needn't be a level. Weight in a distant band can pull a mark far out, and the centre too.", "The U lowers the filled states of the shell that it acts on and raises the empty ones, so these figures depend on its size.", "The shares of the highest filled and the lowest empty state are means over any states that are degenerate with them. Those within 0.3 eV can differ, since a flatter band nearby can outweigh that state.", "The rest of the states lies in shells that aren't named, such as most elements' outer s, or in no orbital, as between the atoms. Most metals' empty p shells aren't projected on, so their neighbours' counts and shares take in part of that weight.", "The remaining notes are on the crystal's structure and ground state.", "In our tests on oxides, the gap in r²SCAN with a U missed measured ones by 0.5 eV on average, and was about as often too wide as too narrow.", "r²SCAN+U can choose the wrong magnetic order, or give one to a crystal that really has none.", "With a U, an order of the d orbitals can distort a crystal far more than it really does."], "caution": "The crystal's structure or ground state is in some doubt; see the notes after the results.", "structure": {"cell": {"a": 8.195, "b": 8.241, "c": 8.537, "alpha": 61.47, "beta": 89.79, "gamma": 60.5}, "sites": [["Ni", "1a", 0, 0, 0], ["V", "1a", 0.2161, 0.5616, 0.6549], ["V", "1a", 0.4918, 0.0112, 0.4852], ["V", "1a", 0.7108, 0.5732, 0.1382], ["P", "1a", 0.1052, 0.0693, 0.3093], ["P", "1a", 0.3221, 0.0672, 0.8227], ["P", "1a", 0.3811, 0.5059, 0.3152], ["P", "1a", 0.604, 0.5118, 0.8162], ["P", "1a", 0.8241, 0.7956, 0.3127], ["P", "1a", 0.8843, 0.7929, 0.8181], ["O", "1a", 0.0861, 0.6546, 0.7982], ["O", "1a", 0.1286, 0.0445, 0.1443], ["O", "1a", 0.1484, 0.8619, 0.49], ["O", "1a", 0.1613, 0.0256, 0.8392], ["O", "1a", 0.1954, 0.6702, 0.1571], ["O", "1a", 0.2553, 0.1223, 0.3377], ["O", "1a", 0.2562, 0.2903, 0.8025], ["O", "1a", 0.3563, 0.4853, 0.5008], ["O", "1a", 0.3636, 0.0973, 0.6382], ["O", "1a", 0.4431, 0.4689, 0.7973], ["O", "1a", 0.4663, 0.2756, 0.345], ["O", "1a", 0.5141, 0.8887, 0.9853], ["O", "1a", 0.5298, 0.7385, 0.6357], ["O", "1a", 0.5481, 0.5469, 0.2822], ["O", "1a", 0.5871, 0.544, 0.9816], ["O", "1a", 0.6229, 0.9167, 0.3406], ["O", "1a", 0.7304, 0.9053, 0.6372], ["O", "1a", 0.8022, 0.3376, 0.8376], ["O", "1a", 0.8263, 0.6295, 0.274], ["O", "1a", 0.8344, 0.9783, 0.1534], ["O", "1a", 0.8631, 0.617, 0.9802], ["O", "1a", 0.8642, 0.9697, 0.8436], ["O", "1a", 0.901, 0.2701, 0.2728], ["O", "1a", 0.986, 0.6545, 0.497]], "relaxed_in": "r²SCAN+U (U = 2.4 eV on Ni and 1 eV on V)", "starting_structure": "a calculated one from the Materials Project"}, "values": {"filled_shells": {"Ni 3d": {"electrons_per_atom": 8.0, "centre_eV": -3.14, "lower_mark_eV": -5.7, "upper_mark_eV": -1.0}, "V 3d": {"electrons_per_atom": 2.8, "centre_eV": -4.7, "lower_mark_eV": -8.2, "upper_mark_eV": -1.7}, "P 3p": {"electrons_per_atom": 1.0, "centre_eV": -5.51, "lower_mark_eV": -7.2, "upper_mark_eV": -2.3}, "O 2p": {"electrons_per_atom": 4.9, "centre_eV": -3.36, "lower_mark_eV": -7.2, "upper_mark_eV": -0.8}}, "shares_within_0.3_eV_of_the_valence_band_top_percent": {"O 2p": 76, "Ni 3d": 16, "V 3d": 3, "P 3p": 1, "the rest": 3}, "shares_within_0.3_eV_of_the_conduction_band_bottom_percent": {"O 2p": 51, "Ni 3d": 35, "V 3d": 7, "P 3p": 2, "the rest": 5}, "shares_of_the_highest_filled_state_percent": {"O 2p": 79, "Ni 3d": 16, "V 3d": 2, "P 3p": 1, "the rest": 3}, "shares_of_the_lowest_empty_state_percent": {"O 2p": 43, "Ni 3d": 35, "V 3d": 13, "P 3p": 2, "the rest": 6}, "other_spins_edge_below_the_valence_band_top_eV": 0.37, "other_spins_edge_above_the_conduction_band_bottom_eV": 0.85, "top_and_bottom_have_opposite_spins": false}, "ground_state": {"method": "r²SCAN+U", "program": "our DFT code", "energy_above_hull_meV_per_atom": 60, "magnetic_order": "ferromagnetic"}, "notes_on_the_results": {"notes": ["The remaining notes are on the crystal's structure and ground state.", "The crystal's relaxation began in space group R3 with 34 atoms in the primitive cell, and didn't keep that symmetry.", "The spins lie 8.2 Å or more apart and hardly couple, so they would be paramagnetic at all but the lowest temperatures.", "The electrons with a U may settle in several states, and this is the lowest that a search found in this cell."]}, "run_times": {"this_property": ["Our DFT code, r²SCAN+U single point with density of states (34 atoms, 100 k-points, 576-point k-mesh for the density of states, spin-polarised): 12 min on 16 vCPUs (AMD EPYC)."]}}